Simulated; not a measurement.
{"formula": "VWO4", "space_group": "Pna2_1", "property": "magnetic ordering temperature, exchange couplings and magnons", "method": {"name": "r²SCAN+U (U = 1 eV on V and 3 eV on W) fit to collinear orders' energies, with a classical Monte Carlo", "program": "The DFT code and UppASD 6.0.2", "known_error": "On oxides and fluorides with a U it was mostly too low, and came within a quarter of the measured ordering temperature for 7 of 9 in our first test but only 1 of 11 in a second, where it gave 0.1 to 2 times the measured one, and it was far too high for a ferromagnetic iodide."}, "notes": ["The couplings are from the energies of collinear orders, with the relaxed crystal held. 23 runs were made, in cells of up to 48 atoms. The k-meshes have 40 to 80 points.", "The magnons are from linear spin-wave theory without anisotropy.", "The Curie–Weiss temperature is much rougher than an ordering temperature, and can have the wrong sign where couplings compete.", "A coupling's neighbours are the number of such pairs that an atom of its first site has, on average.", "With a U the couplings and magnons may still be too strong. Classical spins order too low, which can hide that in the temperature.", "The values leave out spin–orbit coupling.", "The remaining notes are on the crystal's structure and ground state.", "The gap in r²SCAN+U may be too narrow, but a U on Mo or W can also open a gap in a crystal that is really a metal.", "The magnetic orders were compared without spin–orbit coupling, which is strong on W, and can change which is lowest.", "r²SCAN+U can choose the wrong magnetic order, or give one to a crystal that really has none."], "caution": "Some of these results are doubtful; see the notes after them.", "structure": {"cell": {"a": 4.9, "b": 11.558, "c": 4.509}, "sites": [["V", "4a", 0.2492, 0.1865, 0], ["W", "4a", 0.2469, 0.9278, 0.0039], ["O", "4a", 0.072, 0.0585, 0.7689], ["O", "4a", 0.077, 0.3131, 0.759], ["O", "4a", 0.0796, 0.5571, 0.7312], ["O", "4a", 0.0883, 0.8173, 0.7508]], "relaxed_in": "r²SCAN+U (U = 1 eV on V and 3 eV on W)", "starting_structure": "a calculated one from the Materials Project"}, "values": {"curie_temperature_K": 173, "mean_field_temperature_K": 231, "curie_weiss_temperature_K": 174, "model_keeps_the_order": true, "magnon_bandwidth_meV": 173, "spin_wave_stiffness_meV_Å2": 153, "exchange_stiffness_pJ_per_m": 2.9, "mean_spins_with_what_they_induce_μB": {"V": 2.0, "W": 1.0}, "chief_couplings": [{"pair": "V–V", "distance_Å": 2.86, "neighbours": 2, "J_meV": 1.8}, {"pair": "V–W", "distance_Å": 2.99, "neighbours": 1, "J_meV": 6.8}, {"pair": "V–W", "distance_Å": 3.56, "neighbours": 1, "J_meV": 6.7}, {"pair": "V–W", "distance_Å": 3.59, "neighbours": 1, "J_meV": 12.4}, {"pair": "V–W", "distance_Å": 3.59, "neighbours": 1, "J_meV": 10.3}, {"pair": "V–W", "distance_Å": 3.59, "neighbours": 1, "J_meV": 6.9}, {"pair": "V–W", "distance_Å": 3.59, "neighbours": 1, "J_meV": 3.2}, {"pair": "V–W", "distance_Å": 3.59, "neighbours": 1, "J_meV": 1.5}, {"pair": "W–W", "distance_Å": 3.7, "neighbours": 2, "J_meV": 3.6}, {"pair": "W–W", "distance_Å": 3.74, "neighbours": 2, "J_meV": 3.5}, {"pair": "W–W", "distance_Å": 4.78, "neighbours": 2, "J_meV": 2.3}]}, "ground_state": {"method": "r²SCAN+U", "program": "dft", "energy_above_hull_meV_per_atom": 48, "magnetic_order": "ferromagnetic"}, "notes_on_the_results": {"notes": ["They are fitted to E = −Σ J e·e over pairs of unit vectors, so a positive J favours parallel spins. There are 16 couplings, out to 5.1 Å, which take in those of longer bonds. Of the couplings, 5 are too small to tell from none, and taken as none. The fit has no separate term for one bond within that reach, at 5.09 Å, so its coupling is either missing or taken in by others. The fit misses the energies by 0.79 meV per spin, where those energies span 49 meV per spin. So large a misfit could hide weak couplings that matter, so the results are rough.", "All of one atom's couplings add up to: V +51.4, W +66.6 meV.", "In the model this order is stable against every small turn, so no spiral, canting or other order lies lower.", "With the same couplings, quantum spins that all had one S would have mean-field and Curie–Weiss temperatures (S + 1)/S times as large as these classical ones. But the model's moments differ in size, and if the real spins do too, no such factor holds.", "The remaining notes are on the crystal's structure and ground state.", "The crystal's structure is within 0.1 Å of space group Pbcn.", "The crystal's relaxation began in space group P1 with 24 atoms in the primitive cell, and ended within 0.03 Å of the higher symmetry of space group Pna2_1.", "The crystal lies 48 meV per atom above another structure of this formula, one built by analogy with a form of CrWO₄, in space group Cmmm."]}, "run_times": {"this_property": ["r²SCAN+U single point, 23 runs (spin-polarised): from 17 s (24 atoms, 80 k-points) to 90 s (48 atoms, 40 k-points) on 16 vCPUs (AMD EPYC), summing to 19 min.", "UppASD, classical Heisenberg Monte Carlo temperature scan with the model's ground state and spin waves (8 spins and 44 couplings per cell, supercells of some thousands of spins): 18 s on 16 vCPUs (Intel Xeon).", "Together these used 5.2 vCPU-hours."]}}